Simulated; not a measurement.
{"formula": "BaFe12O19", "space_group": "P6_3/mmc", "property": "a calculation that gave no result", "of": "relaxed structure and ground state", "method": {"name": "optB86b-vdW", "program": "VASP 6.6.1", "in_general": "The crystal is relaxed with density functional theory in VASP, a plane-wave PAW code, using optB86b-vdW, a nonlocal van der Waals functional, with spin. DFT starts from a learned potential's guess (PET-MAD or PET-OMat) where that lies near the starting structure, and from the starting structure too where the guess goes far. A few collinear magnetic orders are tried wherever a moment survives, and the relaxation keeps the starting symmetry unless such an order lowers it. All this is at 0 K, for perfectly ordered crystals, without zero-point energy, spin–orbit coupling or a Hubbard U. VASP gives the energies, forces and stresses, and our own optimiser moves the atoms and the cell, with the stress corrected for the finite cutoff."}, "notes": ["Its times may leave out other runs that it had begun."], "structure": {"relaxed_in": null, "starting_structure": "a measured one from the Crystallography Open Database", "before_relaxation": {"space_group": "P6_3/mmc", "cell": {"a": 5.865, "c": 23.099}, "sites": [["Ba", "2c", "1/3", "2/3", 0.25], ["Fe", "2a", 0, 0, 0], ["Fe", "2b", 0, 0, 0.25], ["Fe", "4f", "1/3", "2/3", 0.528], ["Fe", "4f", "1/3", "2/3", 0.6897], ["Fe", "12k", 0.1666, 0.3332, 0.1083], ["O", "4e", 0, 0, 0.1519], ["O", "4f", "1/3", "2/3", 0.0555], ["O", "6h", 0.812, 0.624, 0.25], ["O", "12k", 0.159, 0.318, 0.5523], ["O", "12k", 0.5, 0, 0.1493]]}}, "notes_on_the_results": {"notes": ["It was stopped before it finished."]}, "run_times": {"this_calculation": ["The learned potential PET-OMat, first guess at the structure, which DFT may not use (64 atoms): 13 s on 4 vCPUs (Intel Xeon).", "VASP, optB86b-vdW single point (64 atoms, 9 k-points, spin-polarised, light settings): 71 min on 32 vCPUs (AMD EPYC).", "The learned potential PET-OMat, finite-difference Hessian to precondition DFT's relaxation (64 atoms): 15 s on 4 vCPUs (AMD EPYC).", "VASP, optB86b-vdW relaxation, unfinished (64 atoms, 50 k-points, spin-polarised): 10 h on 32 vCPUs (AMD EPYC).", "Together these used 358 vCPU-hours."]}}